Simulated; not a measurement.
{"molecule": "CrF", "what": "The cross section and rate for the ionisation of chromium monofluoride by electrons, with its polarisability, in the gas", "formula": "CrF", "about": "Each species is calculated as one molecule in vacuum, in its lowest form found. Molecules are chosen to fill series, and some have never been made.", "series": ["The ions of MF, in the gas", "The ions of CrX, in the gas", "The ions of CrOₙF, in the gas", "The ions of CrFₙ, in the gas"], "method": {"structure": "The lowest form found of the neutral, a sextet, from starts that the learned potential OrbMol-v2 proposed. It was relaxed in ωB97X-D3(BJ), in PySCF.", "cross_section": "The binary-encounter-Bethe (BEB) model of Kim and Rudd (Phys. Rev. A 50, 3954), a formula with no fitted constant, on the binding and kinetic energies of Hartree–Fock orbitals from PySCF 2.15.1. Those are in def2-TZVP. The level with the largest share (75%) of the orbital that ωB97X-D3(BJ)'s ion lacks is moved to ωB97M-V's vertical ionisation energy, as is any that lies above that, and the others keep Hartree–Fock's energies, which are often too deep. The rates depend strongly on those levels, so they're rougher than the peak. It's the total over all the ions that a collision gives, but leaves out excitation followed by autoionisation. Orbitals of like energies are listed together. Atoms beyond Ne have that basis uncontracted, and SBKJC core potentials, after Huo and Kim (Chem. Phys. Lett. 319, 576). Ionisation from those cores is left out.", "on_G₀W₀'s_levels": "The same sum, on ωB97X-D3(BJ)'s orbitals in that basis, with their binding energies from PySCF's G₀W₀ (density-fitted, by analytic continuation), and with no level moved. Each estimates a band of the photoelectron spectrum, without spin–orbit coupling, though beyond about 20 eV a real band often breaks up into satellites. Levels that DFT puts deeper than 40 eV only keep DFT's energies, and are marked so. A level's make-up is Löwdin's, in the free atoms' orbitals. Each spin has levels of its own, which only roughly stand for the ion's multiplets.", "dipole_and_polarisability": "ωB97M-V without its VV10 term, in PySCF, with all electrons in x2c-TZVPPall and diffuse functions. The polarisability is the electronic part alone, from the dipole in small static fields."}, "checks_against_measurements": ["On 1 measured peak cross section of a transition metal's compound, BEB on Hartree–Fock's levels is off by 0.30 Å² (2.0%), but that is too few to judge. BEB on G₀W₀'s levels is off by 9.7%.", "The rates, and the cross sections away from the peak, aren't checked.", "On 23 measured first photoelectron bands of transition metals' compounds (mostly closed shells), G₀W₀ is off by a mean of 0.25 eV (2.6%) and at most 0.7 eV, which passes the limit of 5% that was set beforehand. Their deeper levels aren't checked.", "On 16 measured polarisabilities (of hydrides, halides, three metallocenes and OsO4), ωB97M-V is off by a mean of 0.31 Å³ (3.6%), which passes the limit of 6% that was set beforehand, as do its trends. It had no case like this one, so this counts as unchecked."], "vertical_ionisation_energy_eV": {"ωB97M-V": 8.07, "PBE0-D3(BJ)": 8.26, "r²SCAN-D4": 8.44, "B2GP-PLYP-D3(BJ)": 8.01, "CCSD(T)": 8.08}, "Hartree–Fock_orbitals_[binding_eV,kinetic_eV,electrons]": [[7.7, 15.1, 1, "moved to the ionisation energy"], [13.7, 121.1, 2], [14.3, 145.0, 2], [14.9, 79.7, 2], [15.8, 83.1, 2], [16.5, 110.5, 2], [39.6, 106.3, 2], [54.9, 82.7, 2], [56.7, 82.2, 1], [66.4, 84.1, 3], [91.4, 45.3, 1], [100.6, 45.8, 1], [712.4, 1013.4, 2]], "BEB_cross_section_Å²": {"10 eV": 0.328, "12 eV": 0.635, "15 eV": 1.03, "20 eV": 1.93, "30 eV": 3.15, "50 eV": 4.13, "70 eV": 4.44, "100 eV": 4.51, "200 eV": 3.96, "500 eV": 2.59, "1000 eV": 1.65}, "its_peak": {"eV": 91, "Å²": 4.52}, "BEB_rate_coefficient_for_Maxwellian_electrons_m³_per_s": {"kT = 2 eV": {"value": 3.3e-16, "with_the_methods'_highest_and_lowest_ionisation_energies": [2.5e-16, 3.4e-16]}, "kT = 3 eV": {"value": 1.8e-15, "with_the_methods'_highest_and_lowest_ionisation_energies": [1.5e-15, 1.8e-15]}, "kT = 5 eV": {"value": 8.3e-15, "with_the_methods'_highest_and_lowest_ionisation_energies": [7.4e-15, 8.4e-15]}, "kT = 10 eV": {"value": 3.5e-14, "with_the_methods'_highest_and_lowest_ionisation_energies": [3.2e-14, 3.5e-14]}}, "on_G₀W₀'s_levels": {"G₀W₀_levels_[binding_eV,kinetic_eV,electrons,make-up]": [[8.0, 52.4, 1, "59% Cr 4s, 34% Cr 3d"], [9.3, 139.4, 2, "76% Cr 3d"], [9.6, 139.5, 2, "98% Cr 3d"], [12.7, 80.9, 2, "95% F 2p"], [13.3, 86.1, 3, "84% F 2p"], [13.5, 88.3, 1, "86% F 2p"], [33.7, 107.9, 2, "94% F 2s"], [49.0, 81.9, 3, "100% Cr 3p", "DFT's"], [54.3, 83.2, 3, "100% Cr 3p", "DFT's"], [79.2, 44.9, 1, "100% Cr 3s", "DFT's"], [84.0, 45.4, 1, "100% Cr 3s", "DFT's"], [671.0, 1012.9, 2, "100% F 1s", "DFT's"]], "BEB_cross_section_Å²": {"8 eV": 0.00317, "10 eV": 0.224, "12 eV": 0.591, "15 eV": 1.29, "20 eV": 2.44, "30 eV": 3.91, "50 eV": 5.21, "70 eV": 5.71, "100 eV": 5.86, "200 eV": 5.19, "500 eV": 3.39, "1000 eV": 2.15}, "its_peak": {"eV": 96, "Å²": 5.86}, "BEB_rate_coefficient_for_Maxwellian_electrons_m³_per_s": {"kT = 2 eV": 3e-16, "kT = 3 eV": 1.9e-15, "kT = 5 eV": 9.7e-15, "kT = 10 eV": 4.3e-14}, "agreement": "Its first level, at 7.96 eV, is 1% below ωB97M-V's vertical ionisation energy. Its peak is 30% above that on Hartree–Fock's levels, and its rate at kT = 3 eV is 6% above theirs."}, "in_ωB97M-V": {"dipole_moment_D": 4.27, "mean_polarisability_Å³": 7.51}, "atoms_in_ωB97X-D3(BJ)_Å": "Cr 0.000 0.000 0.000; F -1.793 0.078 -0.135", "run_times": ["ωB97X-D3(BJ) relaxations of a neutral species, with its vibrations, and its single points in four functionals and with spin–orbit coupling, and its ions at that structure, its Hartree–Fock orbitals and its dipole in small fields, in PySCF (2 atoms): 157 s on 4 vCPUs (AMD EPYC).", "ωB97X-D3(BJ) single points of a neutral and its cation, with the neutral's Hartree–Fock orbitals and G0W0 levels, in PySCF (2 atoms): 18 s on 4 vCPUs (AMD EPYC)."]}